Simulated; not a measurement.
{"formula": "Zn3MoN4", "space_group": "Pmn2_1", "property": "phonon spectrum", "method": {"name": "harmonic phonons by finite displacements in r²SCAN", "program": "The DFT code for the forces and phonopy 4.13 for the interpolation, with our own scripts for the force constants and sums", "known_error": "In our tests of r²SCAN on insulators without moments, the highest optical frequency at Γ, without any longitudinal shift, was typically 1.3% from the measured one (91 crystals) and the entropy at 298 K 1.2% (62), with nine in ten within about 6 and 4%, but one soft polar mode was 30% too low."}, "notes": ["The force constants are from frozen waves at 8 distinct wavevectors, on a superlattice that is at least 10 Å across.", "The LO–TO splitting is from Born charges and ε∞ found by perturbation theory with r²SCAN.", "The optical frequencies at Γ are without the shift of the longitudinal modes.", "The sums over the modes are given whether or not the crystal survives to each temperature, and leave out anharmonicity and thermal expansion.", "An instability between the calculated wavevectors could be missed, as could a weak one to a uniform strain.", "The Debye temperature is that of a Debye spectrum with the same mean frequency, and can lie far from the usual one, which rests on the sound waves.", "The dispersion's lines are in the reciprocal axes of the conventional cell, and run from Γ up to the wave that doubles the primitive cell. A point with * is interpolated, which is least sure for the lowest branches, and can make a real mode imaginary. At ζ = 0 the longitudinal modes have their shift for that direction.", "Wavevectors q are in the reciprocal axes of the conventional cell.", "The remaining notes are on the crystal's structure and ground state.", "The gap in r²SCAN is typically 20 to 30% too narrow, by our tests."], "values": {"has_imaginary_modes": false, "highest_frequency_cm-1": 854, "optical_frequencies_at_gamma_cm-1": [108, 114, 114, 134, 136, 140, 145, 151, 155, 172, 173, 173, 174, 187, 205, 220, 234, 236, 238, 247, 249, 410, 417, 438, 439, 448, 452, 454, 455, 482, 485, 500, 507, 522, 523, 525, 529, 665, 690, 702, 724, 735, 745, 845, 848], "highest_longitudinal_frequency_at_gamma_cm-1": 849, "frequencies_at_zone_boundary_cm-1": {"q = (0, 1/2, 0)": [73, 82, 90, 96, 113, 114, 131, 137, 138, 140, 144, 155, 171, 173, 174, 182, 183, 188, 230, 234, 236, 238, 243, 255, 406, 413, 432, 440, 442, 452, 457, 466, 475, 505, 507, 512, 519, 520, 529, 535, 673, 705, 708, 718, 736, 822, 846, 848], "q = (1/2, 0, 0)": [78, 78, 83, 83, 131, 131, 144, 144, 149, 149, 151, 151, 172, 172, 174, 174, 191, 191, 227, 227, 235, 235, 243, 243, 418, 418, 436, 436, 461, 461, 472, 472, 486, 486, 497, 497, 519, 519, 526, 526, 687, 687, 717, 717, 791, 791, 844, 844], "q = (0, 0, 1/2)": [84, 84, 84, 84, 123, 123, 127, 127, 137, 137, 140, 140, 168, 168, 169, 169, 188, 188, 237, 237, 246, 246, 254, 254, 408, 408, 416, 416, 445, 445, 473, 473, 488, 488, 488, 488, 531, 531, 539, 539, 699, 699, 718, 718, 786, 786, 853, 853], "q = (1/2, 1/2, 0)": [104, 104, 109, 109, 114, 114, 117, 117, 153, 153, 154, 154, 177, 177, 186, 186, 205, 205, 217, 217, 229, 229, 235, 235, 410, 410, 434, 434, 456, 456, 475, 475, 492, 492, 494, 494, 518, 518, 531, 531, 691, 691, 709, 709, 792, 792, 844, 844], "q = (1/2, 0, 1/2)": [110, 110, 113, 113, 119, 119, 125, 125, 129, 129, 145, 145, 173, 173, 180, 180, 208, 208, 218, 218, 236, 236, 249, 249, 406, 406, 427, 427, 442, 442, 471, 471, 484, 484, 505, 505, 525, 525, 539, 539, 696, 696, 725, 725, 786, 786, 850, 850], "q = (0, 1/2, 1/2)": [111, 111, 116, 116, 123, 123, 126, 126, 128, 128, 148, 148, 148, 148, 151, 151, 214, 214, 222, 222, 246, 246, 256, 256, 415, 415, 420, 420, 434, 434, 474, 474, 476, 476, 485, 485, 527, 527, 549, 549, 697, 697, 737, 737, 779, 779, 852, 852], "q = (1/2, 1/2, 1/2)": [120, 120, 122, 122, 129, 129, 131, 131, 135, 135, 145, 145, 154, 154, 159, 159, 222, 222, 232, 232, 234, 234, 240, 240, 411, 411, 428, 428, 438, 438, 472, 472, 485, 485, 501, 501, 509, 509, 521, 521, 738, 738, 744, 744, 755, 755, 850, 850]}, "dispersion_cm-1": {"(ζ, 0, 0)": {"ζ = 0": [0, 0, 0, 108, 114, 114, 134, 136, 141, 145, 151, 156, 173, 173, 173, 175, 187, 205, 220, 234, 235, 247, 249, 263, 410, 417, 438, 439, 453, 454, 455, 466, 482, 486, 500, 507, 522, 523, 526, 529, 690, 702, 724, 735, 745, 797, 845, 848], "ζ = 1/4*": [40, 42, 81, 109, 116, 120, 124, 138, 140, 155, 158, 160, 161, 170, 178, 178, 184, 200, 223, 229, 235, 242, 246, 255, 416, 418, 431, 445, 453, 455, 462, 473, 483, 487, 497, 503, 520, 523, 526, 528, 688, 702, 705, 730, 769, 798, 844, 847], "ζ = 1/2": [78, 78, 83, 83, 131, 131, 144, 144, 149, 149, 151, 151, 172, 172, 174, 174, 191, 191, 227, 227, 235, 235, 243, 243, 418, 418, 436, 436, 461, 461, 472, 472, 486, 486, 497, 497, 519, 519, 526, 526, 687, 687, 717, 717, 791, 791, 844, 844]}, "(0, ζ, 0)": {"ζ = 0": [0, 0, 0, 108, 114, 114, 134, 136, 140, 145, 151, 155, 173, 173, 173, 174, 187, 208, 220, 235, 238, 247, 249, 256, 410, 417, 438, 439, 448, 453, 455, 471, 482, 485, 500, 522, 523, 525, 526, 543, 665, 690, 702, 724, 740, 826, 845, 848], "ζ = 1/4*": [45, 46, 92, 104, 119, 124, 127, 127, 136, 142, 144, 148, 162, 163, 176, 182, 191, 213, 224, 234, 236, 244, 249, 250, 411, 419, 427, 432, 449, 456, 460, 471, 471, 496, 503, 519, 520, 524, 533, 533, 669, 699, 704, 721, 738, 824, 845, 849], "ζ = 1/2": [73, 82, 90, 96, 113, 114, 131, 137, 138, 140, 144, 155, 171, 173, 174, 182, 183, 188, 230, 234, 236, 238, 243, 255, 406, 413, 432, 440, 442, 452, 457, 466, 475, 505, 507, 512, 519, 520, 529, 535, 673, 705, 708, 718, 736, 822, 846, 848]}, "(0, 0, ζ)": {"ζ = 0": [0, 0, 0, 108, 114, 114, 134, 136, 140, 146, 151, 155, 173, 173, 173, 174, 187, 205, 234, 235, 238, 241, 249, 254, 410, 417, 438, 439, 448, 454, 455, 482, 485, 488, 501, 507, 522, 525, 527, 529, 665, 691, 724, 735, 745, 825, 845, 849], "ζ = 1/4*": [47, 47, 102, 103, 107, 118, 125, 126, 141, 141, 148, 148, 158, 167, 171, 174, 174, 218, 235, 241, 243, 243, 243, 258, 410, 412, 420, 434, 438, 455, 466, 481, 481, 489, 491, 506, 523, 524, 533, 537, 676, 699, 717, 733, 757, 812, 848, 853], "ζ = 1/2": [84, 84, 84, 84, 123, 123, 127, 127, 137, 137, 140, 140, 168, 168, 169, 169, 188, 188, 237, 237, 246, 246, 254, 254, 408, 408, 416, 416, 445, 445, 473, 473, 488, 488, 488, 488, 531, 531, 539, 539, 699, 699, 718, 718, 786, 786, 853, 853]}}, "density_of_states": {"bin_width_cm-1": 50, "percent_of_modes": [0, 4, 19, 13, 13, 2, 0, 0, 11, 12, 10, 0, 0, 3, 6, 3, 3, 2]}, "mean_frequency_cm-1": 368, "mean_frequency_by_element_cm-1": {"Zn": 173, "Mo": 279, "N": 536}, "debye_temperature_of_the_mean_frequency_K": 705, "widest_gap_cm-1": 143, "branch_groups": [{"branches": 24, "range_cm-1": [0, 263], "kinetic_energy_percent": {"Zn": 72, "Mo": 21}}, {"branches": 16, "range_cm-1": [406, 551], "kinetic_energy_percent": {"N": 94}}, {"branches": 6, "range_cm-1": [665, 826], "kinetic_energy_percent": {"N": 85, "Mo": 15}}, {"branches": 2, "range_cm-1": [844, 854], "kinetic_energy_percent": {"N": 99}}], "zero_point_energy_meV_per_atom": 68.4, "vibrational_free_energy_meV_per_atom": {"50 K": 68, "100 K": 67, "200 K": 57, "298 K": 40, "600 K": -47, "1000 K": -218}, "vibrational_entropy_J_per_K_mol_atoms": {"50 K": 1.2, "100 K": 5.2, "200 K": 13.2, "298 K": 20.0, "600 K": 34.7, "1000 K": 46.8}, "isochoric_heat_capacity_J_per_K_mol_atoms": {"50 K": 3.2, "100 K": 8.4, "200 K": 15.0, "298 K": 18.7, "600 K": 22.9, "1000 K": 24.2}, "isochoric_specific_heat_at_298_K_J_per_g_K": 0.431, "mean_on_site_force_constant_N_per_m": {"Zn": 140, "Mo": 677, "N": 263}, "rms_displacement_along_one_axis_at_298_K_Å": {"Zn": 0.079, "Mo": 0.058, "N": 0.074}, "rms_displacement_along_one_axis_at_0_K_Å": {"Zn": 0.042, "Mo": 0.031, "N": 0.053}, "rms_displacement_by_axis_at_298_K_Å": {"Zn": {"a": 0.078, "b": 0.079, "c": 0.08}, "Mo": {"a": 0.056, "b": 0.057, "c": 0.06}, "N": {"a": 0.074, "b": 0.074, "c": 0.075}}}, "structure": {"cell": {"a": 6.499, "b": 5.622, "c": 5.297}, "sites": [["Zn", "2a", 0, 0.1669, 0], ["Zn", "4b", 0.2486, 0.3323, 0.4989], ["Mo", "2a", 0, 0.8299, 0.5001], ["N", "2a", 0, 0.1429, 0.6163], ["N", "2a", 0, 0.8289, 0.1505], ["N", "4b", 0.2368, 0.6735, 0.6158]], "relaxed_in": "r²SCAN", "starting_structure": "a calculated one from the Materials Project"}, "ground_state": {"method": "r²SCAN", "program": "dft", "energy_above_hull_meV_per_atom": 0, "magnetic_order": "none"}, "notes_on_the_results": {"notes": ["The zone's boundary is listed only where a wave doubles the cell. The softest mode there has 62% of its kinetic energy on Zn, 24% on Mo and 14% on N, and moves the atoms mostly along a. Zn moves furthest."]}, "run_times": {"this_property": ["r²SCAN single point (16 atoms, 128 k-points): 19 s on 4 vCPUs (AMD EPYC).", "r²SCAN single point, 118 runs: from 8 s (16 atoms, 128 k-points) to 29 s (32 atoms, 64 k-points) on 16 vCPUs (AMD EPYC), summing to 37 min.", "r²SCAN DFPT permittivity and Born charges with their ground state (16 atoms, 96 k-points, further k-points of its own for the field's response): 17 s on 16 vCPUs (AMD EPYC).", "phonopy, phonon spectrum and thermal properties from given force constants (16 atoms): 6 s on 4 vCPUs (Intel Xeon).", "phonopy, phonon density of states from given force constants (16 atoms): 2 s on 4 vCPUs (Intel Xeon).", "phonopy, phonon dispersion from given force constants (16 atoms): 1 s on 4 vCPUs (Intel Xeon).", "Together these used 10 vCPU-hours."]}}